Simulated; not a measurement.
{"formula": "Ti5Co2", "space_group": "C2/c", "property": "relaxed structure and formation energy", "method": {"name": "r²SCAN", "program": "dft", "known_error": "On alloys and other crystals with few anions or none in our tests, it missed measured formation enthalpies by 0.05 eV per atom and volumes by 1.5% on average. Its competing phases and elements may have used any of our builds. Put on one zero, their energies agreed within 0.13 meV per atom in nine of ten, but about one magnetic run in fifty ended in another state."}, "notes": ["A learned potential took the relaxation's first steps, and DFT finished it. No distortion of lower symmetry was looked for, except any that an order of spins or orbitals brings, so the crystal may be unstable against one.", "The hull is built from a list of measured and predicted phases of these elements, in the same method. Most of those were relaxed by a learned potential and then loosely by DFT, which in a few left the potential's cell as it was.", "In our tests the cohesive energies of 22 transition metals missed by 0.4 eV per atom on average, and a compound carries its elements' errors in proportion.", "The states at the Fermi level are averaged over about 0.1 eV.", "A label such as Ti1 counts that element's sites, in the structure's order.", "The formation energy is relative to ω-Ti (lower in r²SCAN than its usual form) and ferromagnetic fcc Co (lower in r²SCAN than its usual form).", "Our list of phases has no other structure of this formula, so none was compared.", "r²SCAN puts the magnetic metals Cr, Fe and Co too low in energy beside many of their compounds, so one that has been made can seem unstable, most of all where that element is among its competing phases. In our tests, the formation energies of CoSb, Co₂P, Zr₂Co, HfCo₂, FeGe, FeSi and Cr₃Si lay about 0.1 to 0.2 eV per atom above measured ones, but those of Pt's alloys with Cr or Fe (CrPt₃, FePt, FePt₃ and Fe₃Pt) lay about as far below."], "structure": {"cell": {"a": 13.648, "b": 5.577, "c": 5.618, "beta": 92.93}, "sites": [["Ti", "4e", 0, 0.0338, 0.25], ["Ti", "8f", 0.0916, 0.3703, 0.9574], ["Ti", "8f", 0.2242, 0.0522, 0.2804], ["Co", "8f", 0.1131, 0.2272, 0.5329]], "relaxed_in": "r²SCAN", "before_relaxation": {"source": "a calculated one from the Alexandria database", "space_group": "C2/c", "cell": {"a": 13.563, "b": 5.68, "c": 5.571, "beta": 92.68}, "sites": [["Ti", "4e", 0, 0.0213, 0.25], ["Ti", "8f", 0.0908, 0.3679, 0.9756], ["Ti", "8f", 0.2262, 0.0502, 0.265], ["Co", "8f", 0.1142, 0.2344, 0.5239]]}}, "values": {"formation_energy_eV_per_atom": -0.125, "energy_above_hull_meV_per_atom": 108, "cohesive_energy_eV_per_atom": 4.82, "band_gap_eV": 0.0, "states_at_fermi_level_per_eV_per_atom": 0.48, "unenhanced_sommerfeld_coefficient_mJ_per_K2_per_mol_of_atoms": 1.14, "density_g_per_cm3": 5.56, "volume_Å3_per_atom": 15.25, "magnetic_order": "none", "dimensions_of_bonding": 3, "is_polar": false, "nearest_neighbours_Å": {"Ti–Co": 2.3}, "neighbours": {"Ti1": "4 Co (2 at 2.41 and 2 at 2.49 Å) and 8 Ti (2 at 2.80, 4 at 2.83 and 2 at 3.06 Å) [distorted cuboctahedron]", "Ti2": "3 Co (1 at 2.30, 1 at 2.55 and 1 at 2.91 Å) and 10 Ti at 2.80 to 3.33 Å", "Ti3": "3 Co (1 at 2.34, 1 at 2.54 and 1 at 2.70 Å) and 9 Ti at 2.87 to 3.16 Å", "Co": "8 Ti at 2.30 to 2.91 Å"}, "shortest_distances_of_other_pairs_Å": {"Co–Co": 3.78}, "lowest_mixture_of_other_formulas": [{"formula": "TiCo", "space_group": "Pm-3m", "share_of_atoms": 0.571, "formation_energy_eV_per_atom": -0.408, "structure_is_from": "the Materials Project"}, {"formula": "Ti", "share_of_atoms": 0.429}], "energy_above_that_mixture_meV_per_atom": 108}, "notes_on_the_results": {"notes": ["No lower state came from starting with parallel spins."]}, "run_times": {"relaxation_and_ground_state": ["The learned potential PET-OMat, first guess at the structure, which DFT may not use (14 atoms): 8 s on 4 vCPUs (AMD EPYC).", "r²SCAN single point (14 atoms, 48 k-points, spin-polarised): 24 s on 4 vCPUs (Intel Xeon 6975P-C).", "r²SCAN single point (14 atoms, 420 k-points): 3 s on one H100 GPU.", "r²SCAN relaxation (14 atoms, 192 k-points, 8 steps): 1.8 min on 4 vCPUs (Intel Xeon Platinum 8259CL).", "r²SCAN single point, 3 runs (14 atoms, 200 k-points, light settings): from 11 s to 18 s (spin-polarised) on 16 vCPUs (Intel Xeon), summing to 43 s.", "r²SCAN single point with band energies (14 atoms, 200 k-points, bands at 268 k-points): 44 s on 4 vCPUs (AMD EPYC 9R45).", "Together these used 24 vCPU-minutes and 3 s of an H100."]}}